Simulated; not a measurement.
{"formula": "Sr2Rh4InSb3", "space_group": "P-4m2", "property": "electric field gradients and quadrupole couplings", "method": {"name": "r²SCAN", "program": "dft", "known_error": "In our tests on 74 crystals, none a known magnet or with a U, 83 quadrupole couplings lay typically 10% from the measured ones, but small ones can be far off, and in four salts with nearly degenerate d orbitals Fe's Mössbauer splittings were mostly 1.6 to 3 times too large."}, "notes": ["The gradients are for atoms at rest. Vzz is the tensor's principal value of largest size. A coupling is the size of eQVzz/h, for the isotope's tabulated quadrupole moment Q (Stone, IAEA, INDC(NDS)-0833, 2021). A site's number counts its element's sites in the structure's order.", "Spin–orbit coupling is left out, which can move the gradients at and beside In and Sb. In our tests it moved some heavy elements' by next to nothing, and Bi's in Bi₂Se₃ by over half.", "The gradients are those of the magnetic state, whose order, uneven filling of the orbitals or slight distortion can give a site a gradient or an asymmetry that the structure's symmetry forbids. Where it makes a site's atoms differ, the largest is given. An NQR line leaves out the hyperfine field of that order, which would split it."], "caution": "Some of these results are doubtful; see the notes after them.", "structure": {"cell": {"a": 4.533, "c": 10.712}, "sites": [["Sr", "2g", 0, 0.5, 0.2472], ["Rh", "1a", 0, 0, 0], ["Rh", "1b", 0.5, 0.5, 0], ["Rh", "2g", 0, 0.5, 0.6308], ["In", "1c", 0.5, 0.5, 0.5], ["Sb", "1d", 0, 0, 0.5], ["Sb", "2g", 0, 0.5, 0.8724]], "relaxed_in": "r²SCAN", "starting_structure": "a calculated one from the Alexandria database"}, "values": {"sites": {"Sr": {"Vzz_1e21_V_per_m2": 1.54, "asymmetry": 0.36, "isotope": "87Sr", "quadrupole_coupling_size_MHz": 11.4, "highest_NQR_line_MHz": 1.88}, "Rh1": {"Vzz_1e21_V_per_m2": -2.02, "asymmetry": 0.0}, "Rh2": {"Vzz_1e21_V_per_m2": -0.75, "asymmetry": 0.0}, "Rh3": {"Vzz_1e21_V_per_m2": 6.49, "asymmetry": 0.32}, "In": {"Vzz_1e21_V_per_m2": -3.02, "asymmetry": 0.0, "isotope": "115In", "quadrupole_coupling_size_MHz": 56.3, "highest_NQR_line_MHz": 9.38}, "Sb1": {"Vzz_1e21_V_per_m2": -10.8, "asymmetry": 0.0, "Vzz_axis": "along c", "isotope": "121Sb", "quadrupole_coupling_size_MHz": 142, "highest_NQR_line_MHz": 42.5}, "Sb2": {"Vzz_1e21_V_per_m2": -5.13, "asymmetry": 0.42, "Vzz_axis": "along c (towards a neighbouring Rh)", "isotope": "121Sb", "quadrupole_coupling_size_MHz": 67.3, "highest_NQR_line_MHz": 19.6}}}, "ground_state": {"method": "r²SCAN", "program": "dft", "energy_above_hull_meV_per_atom": 0, "magnetic_order": "ferromagnetic", "kind_of_order_is_decided_in_this_method": false}, "notes_on_the_results": {"notes": ["By Löwdin's projections, Sb1's p orbital along the axis of Vzz holds 1.21 electrons, and the two across it 1.06 each on average; Sb2's p orbital along the axis of Vzz holds 1.12 electrons, and the two across it 1.13 each on average. These counts move charge from anions to cations, so they compare only between sites with like neighbours, and to about 0.03 electron. In our tests an imbalance of under 0.2 electron followed the gradient poorly.", "At Sr, Rh1, Rh2, Rh3 and In, a coarser mesh of k-points may change the gradient by up to a quarter, or by 0.04 × 10²¹ V/m² where it is small.", "The remaining notes are on the crystal's structure and ground state.", "The magnetic order is undecided, since the lowest states are too close to rank with confidence. DFT often gives a metal weak moments that the real one lacks, so this one's may not be real."]}, "run_times": {"this_property": ["r²SCAN single point with electric field gradients, 2 runs (10 atoms, spin-polarised): 55 s (784 k-points) and 1.8 min (1,800 k-points) on 16 vCPUs (AMD EPYC).", "r²SCAN single point (10 atoms, 512 k-points, spin-polarised): 49 s on 16 vCPUs (AMD EPYC).", "Together these used 57 vCPU-minutes."]}}